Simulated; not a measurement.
{"step": "NH3* + F* → NH2* + HF*", "face": "Al₃Ti(110)", "about": "Part of a network of reactions for the thermal atomic layer deposition of Al3Ti on itself. The slab was cut from the crystal at rev-vdW-DF2's lattice (a = 3.833, c = 8.610 Å), and is 8.1 Å thick, with its lowest 57% of atoms held and Al outermost. In rev-vdW-DF2 it had the lowest surface energy of 23 endings of 9 low-index faces that aren't polar, each in its smallest cell, at chemical potentials midway between those of the film's equilibria with its two neighbouring solids. In rev-vdW-DF2's tests of this slab with Cl, CO and an adatom, a finer k-mesh than the energies' moved an energy of adsorption by up to 0.03 eV (1.9%), a wider cell (where the site was the same) by 0.007 eV (0.5%), and more held layers by 0.07 eV (4.5%), where the percentages are of those energies' mean size.", "method": "Plane-wave PAW DFT in our DFT code. rev-vdW-DF2 made the structures and vibrations, from starts that learned potentials proposed, and r²SCAN+rVV10, optB88-vdW and RPBE are single points on those structures. optB88-vdW is close kin to rev-vdW-DF2, so their agreement shows little, and RPBE has no dispersion, so it binds large fragments too weakly. A star marks what is adsorbed. Each fragment is alone in its cell on a clean face, where a film that grows is crowded and rough. Energies are electronic, with no zero-point energy unless they say so. The slab is Al66Ti18, with its lowest 48 atoms held, in a cell of 1.40 nm² by 25 Å, with a dipole correction. Its k-mesh is 2×2 shifted for structures and 3×3 shifted for energies, which are extrapolated from a Gaussian smearing of 0.2 eV. Each energy had a search for lower electronic states. rev-vdW-DF2's also tested for a magnet, and the other methods have spin only where it found one. Wavenumbers are with the slab held still, so by the reduced mass the stretch of a bond to one of its atoms is too low, by up to about half where that atom is much the lighter. Reactants and products are each at their lowest found, and apart, from runs that aren't among those timed here. Atoms count as bonded within 1.22 times the sum of their covalent radii plus 0.1 Å, and hollows of different stacking aren't told apart.", "search": "The learned potential PET-MAD began 18 scans and 40 guesses with the bonds half made, and refined the lowest, which it also tried at 24 other places. Another learned potential climbed from 32 copies of the lowest tops. DFT tried 3 of the lowest paths, and a lower one may exist. Moves between sites and conformers are taken to be faster than the step. One calculator jumped between all these structures, which is the likely cause of any warning on its trajectory's energy.", "known_errors": ["Against 15 barriers of small molecules on Ru, Rh, Ir and NiAl, derived from measurements (three are those of functionals that match molecular beams, one of them RPBE), the mean absolute error was 0.41 eV (46% of the mean size) in rev-vdW-DF2, 0.50 (55%) in r²SCAN+rVV10, 0.35 (39%) in optB88-vdW and 0.16 (18%) in RPBE. On average rev-vdW-DF2 put the 7 from the gas 0.56 eV (77%) too low, the 5 splittings on the surface 0.29 eV (31%) too low and the 3 recombinations 0.28 eV (22%) too high. In rev-vdW-DF2, 29 differences between them of over 0.2 eV (0.87 on average) were 58% off, and 86% had the right sign. So rev-vdW-DF2 missed our pass mark (0.2 eV and 25%, with differences under 50% off and 85% right in sign). RPBE met it. Trends between faces are barely tested. No measured case had a halogen, a precursor or a large ligand, or was on Mo or a silicide.", "A random 162 steps were searched again on PET-MAD alone, about three times as hard and from another seed. In rev-vdW-DF2 its top was over 0.1 eV lower (about 14% of a typical barrier) in 24, and that much higher in 11. Only 10 of the lower ones were converged saddles that lead to the products, and those were at most 0.5 eV lower.", "As a test of the program alone, VASP made r²SCAN+rVV10 single points on the same structures for 1099 steps of smaller fragments without spin. Its barriers differed from our DFT code's by a mean 0.004 eV (0.6% of their mean size), and by at most 0.03."], "outcome": "The top is a saddle that was converged on DFT's forces, with a negative curvature along its mode. DFT relaxations from its two sides gave the structures before and after it. Those could stop at 0.05 eV/Å, so either may be a shelf and no true minimum.", "top_above_the_reactants_eV": {"rev-vdW-DF2": 1.44, "r²SCAN+rVV10": 1.59, "optB88-vdW": 1.47, "RPBE": 1.39, "range": "0.20 eV, 14% of their mean size (0.15 eV without RPBE)"}, "reaction_energy_eV": {"rev-vdW-DF2": 1.01, "r²SCAN+rVV10": 1.09, "optB88-vdW": 1.04, "RPBE": 0.93, "range": "0.16 eV, 16% of their mean size (0.08 eV without RPBE)", "signs": "agree"}, "rates": {"about": "By transition-state theory, at kT/h over the highest in free energy of the top and the two sides, with no tunnelling, diffusion or count of equivalent paths. Where two fragments meet, a constant is per site, and is to be multiplied by both coverages. The adsorbate's atoms vibrate harmonically on a rigid slab, with imaginary modes and those under 50 cm⁻¹ raised to that, which understates the entropy of what is loosely bound.", "°C": [200, 300, 400], "forward": {"rev-vdW-DF2_zero_point_change_to_the_top_eV": -0.08, "rev-vdW-DF2_prefactor_over_the_top_at_300_°C_per_s": "1.9e+12", "log10_rate_constant_per_s": {"rev-vdW-DF2": [-2.3, 0.3, 2.1], "r²SCAN+rVV10": [-3.8, -1.0, 1.0], "optB88-vdW": [-2.6, 0.0, 1.8], "RPBE": [-1.7, 0.8, 2.5], "range": [2.1, 1.8, 1.5], "range_without_RPBE": [1.5, 1.3, 1.1]}}, "backward": {"rev-vdW-DF2_zero_point_change_to_the_top_eV": 0.01, "rev-vdW-DF2_prefactor_over_the_top_at_300_°C_per_s": "6.4e+11", "log10_rate_constant_per_s": {"rev-vdW-DF2": [7.1, 7.9, 8.4], "r²SCAN+rVV10": [6.4, 7.3, 7.9], "optB88-vdW": [7.1, 7.9, 8.5], "RPBE": [6.9, 7.7, 8.3], "range": [0.7, 0.6, 0.6], "range_without_RPBE": [0.7, 0.6, 0.6]}}}, "in_rev-vdW-DF2": {"apart": {"NH3*": "N to 1 Al", "F*": "F to 2 Al", "HF*": "no bond to the slab", "NH2*": "N to 2 Al"}, "along_the_path": {"before": {"eV_against_the_top_on_the_structures_mesh": -1.7, "parting_N1–H4_Å": 1.04, "forming_H4–F5_Å": 1.77, "bonded": "N to 1 Al; F to 1 Al"}, "top": {"eV_against_the_top_on_the_structures_mesh": 0.0, "parting_N1–H4_Å": 1.8, "forming_H4–F5_Å": 0.98, "bonded": "N to 1 Al"}, "after": {"eV_against_the_top_on_the_structures_mesh": -0.54, "parting_N1–H4_Å": 3.29, "forming_H4–F5_Å": 0.96, "bonded": "N to 2 Al"}}, "at_the_top": {"bonds_to_the_slab_Å": {"N1–Al(s)": [1.92]}, "own_bonds_Å": {"N1–H2": 1.02, "N1–H3": 1.02, "H4–F5": 0.98}, "bader_charge_e": -0.89, "bader_charges_e": {"N1": -1.5, "H2": 0.36, "H3": 0.36, "H4": 0.66, "F5": -0.77}, "work_function_eV": {"clean": 4.3, "with_it": 4.21}, "largest_move_of_a_slab_atom_Å": 0.07, "wavenumbers_cm-1": "178i 50 97 115 134 448 525 555 588 880 913 1486 2967 3357 3459", "structure_Å": "N1 0.00 0.00 1.75; H2 -0.33 -0.83 2.25; H3 -0.20 0.85 2.29; H4 1.69 -0.14 2.35; F5 2.65 -0.23 2.52; Al(s) 0.84 -0.04 0.02"}}, "notes_on_the_results": {"doubts": ["The minimum just before the top, with the reactants side by side, lies 0.25 eV below them apart, so the barrier from there is that much higher."]}, "run_times": ["a search for a fragment's poses with the learned potential PET-MAD (88 atoms): 188 s on 16 vCPUs (Intel Xeon).", "a search for a step's saddles with the learned potential PET-MAD (89 atoms): 1,790 s on 16 vCPUs (AMD EPYC).", "rev-vdW-DF2 search for a saddle and its ends in our DFT code, with the learned potential PET-MAD choosing the steps, 2 runs (89 atoms): 526 to 595 s each on 16 vCPUs (AMD EPYC, Intel Xeon).", "rev-vdW-DF2 relaxation of a slab in our DFT code (84 atoms): 22 s on 16 vCPUs (AMD EPYC).", "rev-vdW-DF2 single point on a slab in our DFT code, with a search for lower electronic states, 3 runs (84 to 89 atoms): 16 to 228 s each on 16 vCPUs (AMD EPYC).", "r²SCAN+rVV10 single point on a slab in our DFT code, with a search for lower electronic states, 2 runs (84 to 89 atoms): 87 to 101 s each on 16 vCPUs (AMD EPYC).", "optB88-vdW single point on a slab in our DFT code, with a search for lower electronic states, 2 runs (84 to 89 atoms): 23 to 58 s each on 16 vCPUs (AMD EPYC, Intel Xeon).", "RPBE single point on a slab in our DFT code, with a search for lower electronic states, 2 runs (84 to 89 atoms): 21 to 43 s each on 16 vCPUs (AMD EPYC).", "searches for saddles and their ends with a learned potential, and not DFT (89 atoms): 11 s on one shared H100.", "rev-vdW-DF2 force constants of an adsorbate by finite differences in our DFT code (89 atoms): 407 s on 16 vCPUs (AMD EPYC)."]}